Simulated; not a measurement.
{"material": "amorphous Sc₀.₇Ti₀.₃O₁.₆₅ on 4H-SiC", "family": "amorphous insulators on GaN and silicon carbide", "design": {"channel": "4H-SiC", "host": "Sc", "guest": "Ti", "share": 0.3, "nitrogen": 0}, "what": "one periodic stack of amorphous Sc₀.₇Ti₀.₃O₁.₆₅ and 4H-SiC(0001), with two interfaces", "formula": "Sc26Ti11C120H24O73Si120", "method": "Quenched from the melt with the learned potential PET-MAD, and partly relaxed in r²SCAN with the channel's inner planes held. The barriers use this stack's line-up, HSE06 edges for the channel, and dielectric-dependent PBE0 edges for the vibrating glass. The channel is two mirrored halves, whose backs are capped with hydrogen and face each other across a gap.", "check_against_measurements": {"summary": "Barriers for holes were compared with 18 photoemission values from three groups, mostly of simple oxides on GaN. A change of insulator within one group's values was 0.63 eV off, against 1.03 eV for predicting no change, but among the metal oxides alone it was hardly better than predicting no change. Barriers for electrons failed the same check (1.6 eV off, no better than no change), and oxynitrides, the interface's own dipole and the other properties are unchecked.", "properties": {"barrier for holes": {"bar": "missed, with an error in a change of 0.63 eV, where 0.5 was allowed and predicting no change gives 1.03", "least_change_taken_as_resolved": "0.65 eV"}}, "failed": {"barrier for electrons": "an error in a change of 1.63 eV, against a bar of 0.50 and 1.60 for predicting no change"}}, "known_limit": "Against 12 measured cases on GaN and SiC, ten of this method's conduction edges were within about 0.8 eV, as often high as low. MgO's was about 3 eV too low, and that of an oxide of Al and Ti 1.5 eV too high. So a change in the barrier for electrons between insulators was no better than predicting none.", "caveats": ["By our own rule, a cell is partly crystallised if its cations' strongest Bragg peak is over half a perfect crystal's. Glassy ones have 0.15 to 0.4 of it, and some lie between.", "The hybrid's gaps of these glasses can miss those of real films by about 2 eV either way. Silica's is 9.9 eV against a measured 8.9 (Afanas'ev and Stesmans, 2000), and MgO's barriers on GaN are 2.3 eV for holes and 0.1 for electrons, against a measured 1.2 and 2.8 (Supardan and colleagues, 2019)."], "quench_ps": 13.8, "partly_crystallised": false, "strongest_bragg_peak_of_the_cations": 0.336, "barriers_ev": {"electrons": -0.113, "holes": 2.22}, "r2scan_gap_at_one_k_point_ev": 1.923, "largest_force_left_ev_angstrom": 0.074, "structure_from_learned_potential": {"lattice_angstrom": [[9.228, 5.328, 0.0], [-9.228, 5.328, 0.0], [0.0, 0.0, 45.967]], "sites_fractional": [["Si", 0.9974, 0.502, 0.5974], ["Si", 0.1685, 0.8347, 0.5959], ["Si", 0.0008, 0.0042, 0.5972], ["Si", 0.1642, 0.3351, 0.5965], ["Si", 0.3293, 0.6653, 0.5963], ["Si", 0.3329, 0.1706, 0.5979], ["Si", 0.5011, 0.509, 0.5963], ["Si", 0.6681, 0.8375, 0.5964], ["Si", 0.4971, 0.9986, 0.5958], ["Si", 0.6681, 0.3424, 0.5964], ["Si", 0.8351, 0.675, 0.5951], ["Si", 0.8317, 0.1687, 0.5966], ["C", 0.1643, 0.6668, 0.5826], ["C", 0.3337, 0.0038, 0.5828], ["C", 0.1673, 0.1695, 0.5831], ["C", 0.3315, 0.5017, 0.5824], ["C", 0.4978, 0.8331, 0.5828], ["C", 0.4993, 0.3377, 0.5836], ["C", 0.6674, 0.6719, 0.5817], ["C", 0.8345, 0.0039, 0.5828], ["C", 0.6642, 0.1699, 0.5837], ["C", 0.8339, 0.5047, 0.5825], ["C", 0.0041, 0.8396, 0.5825], ["C", 0.997, 0.3355, 0.5828], ["Si", 0.1659, 0.6663, 0.5415], ["Si", 0.3333, 0.0009, 0.5416], ["Si", 0.1668, 0.167, 0.5419], ["Si", 0.3329, 0.5003, 0.5415], ["Si", 0.4994, 0.8329, 0.5416], ["Si", 0.4996, 0.3339, 0.542], ["Si", 0.6666, 0.6675, 0.5412], ["Si", 0.8339, 0.0008, 0.5417], ["Si", 0.6662, 0.1673, 0.5418], ["Si", 0.8335, 0.5006, 0.5415], ["Si", 0.001, 0.8348, 0.5415], ["Si", 0.9994, 0.3337, 0.5418], ["C", 0.1667, 0.5, 0.5278], ["C", 0.3333, 0.8333, 0.5278], ["C", 0.1667, 1.0, 0.5278], ["C", 0.3333, 0.3333, 0.5278], ["C", 0.5, 0.6667, 0.5278], ["C", 0.5, 0.1667, 0.5278], ["C", 0.6667, 0.5, 0.5278], ["C", 0.8333, 0.8333, 0.5278], ["C", 0.6667, 1.0, 0.5278], ["C", 0.8333, 0.3333, 0.5278], ["C", 0.0, 0.6667, 0.5278], ["C", 0.0, 0.1667, 0.5278], ["Si", 0.1667, 0.5, 0.4866], ["Si", 0.3333, 0.8333, 0.4866], ["Si", 0.1667, 1.0, 0.4866], ["Si", 0.3333, 0.3333, 0.4866], ["Si", 0.5, 0.6667, 0.4866], ["Si", 0.5, 0.1667, 0.4866], ["Si", 0.6667, 0.5, 0.4866], ["Si", 0.8333, 0.8333, 0.4866], ["Si", 0.6667, 1.0, 0.4866], ["Si", 0.8333, 0.3333, 0.4866], ["Si", 0.0, 0.6667, 0.4866], ["Si", 0.0, 0.1667, 0.4866], ["C", 0.1667, 0.6667, 0.4729], ["C", 0.3333, 0.0, 0.4729], ["C", 0.1667, 0.1667, 0.4729], ["C", 0.3333, 0.5, 0.4729], ["C", 0.5, 0.8333, 0.4729], ["C", 0.5, 0.3333, 0.4729], ["C", 0.6667, 0.6667, 0.4729], ["C", 0.8333, 0.0, 0.4729], ["C", 0.6667, 0.1667, 0.4729], ["C", 0.8333, 0.5, 0.4729], ["C", 0.0, 0.8333, 0.4729], ["C", 0.0, 0.3333, 0.4729], ["Si", 0.1667, 0.6667, 0.4318], ["Si", 0.3333, 0.0, 0.4318], ["Si", 0.1667, 0.1667, 0.4318], ["Si", 0.3333, 0.5, 0.4318], ["Si", 0.5, 0.8333, 0.4318], ["Si", 0.5, 0.3333, 0.4318], ["Si", 0.6667, 0.6667, 0.4318], ["Si", 0.8333, 0.0, 0.4318], ["Si", 0.6667, 0.1667, 0.4318], ["Si", 0.8333, 0.5, 0.4318], ["Si", 0.0, 0.8333, 0.4318], ["Si", 0.0, 0.3333, 0.4318], ["C", 1.0, 0.5, 0.4183], ["C", 0.1667, 0.8333, 0.4183], ["C", 0.0, 0.0, 0.4183], ["C", 0.1667, 0.3333, 0.4183], ["C", 0.3333, 0.6667, 0.4183], ["C", 0.3333, 0.1667, 0.4183], ["C", 0.5, 0.5, 0.4183], ["C", 0.6667, 0.8333, 0.4183], ["C", 0.5, 1.0, 0.4183], ["C", 0.6667, 0.3333, 0.4183], ["C", 0.8333, 0.6667, 0.4183], ["C", 0.8333, 0.1667, 0.4183], ["Si", 1.0, 0.5, 0.3771], ["Si", 0.1667, 0.8333, 0.3771], ["Si", 0.0, 0.0, 0.3771], ["Si", 0.1667, 0.3333, 0.3771], ["Si", 0.3333, 0.6667, 0.3771], ["Si", 0.3333, 0.1667, 0.3771], ["Si", 0.5, 0.5, 0.3771], ["Si", 0.6667, 0.8333, 0.3771], ["Si", 0.5, 1.0, 0.3771], ["Si", 0.6667, 0.3333, 0.3771], ["Si", 0.8333, 0.6667, 0.3771], ["Si", 0.8333, 0.1667, 0.3771], ["C", 0.1667, 0.6667, 0.3633], ["C", 0.3333, 0.0, 0.3633], ["C", 0.1667, 0.1667, 0.3633], ["C", 0.3333, 0.5, 0.3633], ["C", 0.5, 0.8333, 0.3633], ["C", 0.5, 0.3333, 0.3633], ["C", 0.6667, 0.6667, 0.3633], ["C", 0.8333, 0.0, 0.3633], ["C", 0.6667, 0.1667, 0.3633], ["C", 0.8333, 0.5, 0.3633], ["C", 0.0, 0.8333, 0.3633], ["C", 0.0, 0.3333, 0.3633], ["H", 0.1667, 0.6667, 0.3401], ["H", 0.3333, 0.0, 0.3401], ["H", 0.1667, 0.1667, 0.3401], ["H", 0.3333, 0.5, 0.3401], ["H", 0.5, 0.8333, 0.3401], ["H", 0.5, 0.3333, 0.3401], ["H", 0.6667, 0.6667, 0.3401], ["H", 0.8333, 0.0, 0.3401], ["H", 0.6667, 0.1667, 0.3401], ["H", 0.8333, 0.5, 0.3401], ["H", 0.0, 0.8333, 0.3401], ["H", 0.0, 0.3333, 0.3401], ["Si", 0.9981, 0.4978, 0.0], ["Si", 0.1646, 0.8332, 0.0001], ["Si", 0.996, 0.9997, 0.0002], ["Si", 0.1645, 0.3336, 0.9998], ["Si", 0.3345, 0.6706, 0.0], ["Si", 0.3314, 0.167, 0.9996], ["Si", 0.4979, 0.5003, 0.0012], ["Si", 0.6643, 0.8357, 0.0005], ["Si", 0.4994, 0.0017, 0.9993], ["Si", 0.6667, 0.3351, 0.9989], ["Si", 0.8314, 0.6654, 0.9994], ["Si", 0.8331, 0.1665, 0.9996], ["C", 0.1651, 0.6658, 0.0135], ["C", 0.3317, 0.0003, 0.0132], ["C", 0.1639, 0.1664, 0.0135], ["C", 0.3312, 0.5011, 0.0136], ["C", 0.4994, 0.835, 0.0142], ["C", 0.4993, 0.3336, 0.0136], ["C", 0.6662, 0.6681, 0.0133], ["C", 0.8308, 0.0002, 0.014], ["C", 0.667, 0.1683, 0.0129], ["C", 0.8337, 0.5014, 0.0134], ["C", 0.9973, 0.8329, 0.0134], ["C", 0.9985, 0.3329, 0.0136], ["Si", 0.1664, 0.6664, 0.0546], ["Si", 0.3332, 0.0001, 0.0544], ["Si", 0.1662, 0.1666, 0.0546], ["Si", 0.3328, 0.5001, 0.0547], ["Si", 0.4999, 0.8337, 0.0549], ["Si", 0.5, 0.3331, 0.0546], ["Si", 0.6669, 0.667, 0.0547], ["Si", 0.8328, 0.0002, 0.0549], ["Si", 0.6668, 0.167, 0.0542], ["Si", 0.8335, 0.5004, 0.0545], ["Si", 0.9995, 0.8332, 0.0546], ["Si", 0.9996, 0.3331, 0.0547], ["C", 0.1667, 0.5, 0.0684], ["C", 0.3333, 0.8333, 0.0684], ["C", 0.1667, 1.0, 0.0684], ["C", 0.3333, 0.3333, 0.0684], ["C", 0.5, 0.6667, 0.0684], ["C", 0.5, 0.1667, 0.0684], ["C", 0.6667, 0.5, 0.0684], ["C", 0.8333, 0.8333, 0.0684], ["C", 0.6667, 1.0, 0.0684], ["C", 0.8333, 0.3333, 0.0684], ["C", 0.0, 0.6667, 0.0684], ["C", 0.0, 0.1667, 0.0684], ["Si", 0.1667, 0.5, 0.1095], ["Si", 0.3333, 0.8333, 0.1095], ["Si", 0.1667, 1.0, 0.1095], ["Si", 0.3333, 0.3333, 0.1095], ["Si", 0.5, 0.6667, 0.1095], ["Si", 0.5, 0.1667, 0.1095], ["Si", 0.6667, 0.5, 0.1095], ["Si", 0.8333, 0.8333, 0.1095], ["Si", 0.6667, 1.0, 0.1095], ["Si", 0.8333, 0.3333, 0.1095], ["Si", 0.0, 0.6667, 0.1095], ["Si", 0.0, 0.1667, 0.1095], ["C", 0.1667, 0.6667, 0.1233], ["C", 0.3333, 0.0, 0.1233], ["C", 0.1667, 0.1667, 0.1233], ["C", 0.3333, 0.5, 0.1233], ["C", 0.5, 0.8333, 0.1233], ["C", 0.5, 0.3333, 0.1233], ["C", 0.6667, 0.6667, 0.1233], ["C", 0.8333, 0.0, 0.1233], ["C", 0.6667, 0.1667, 0.1233], ["C", 0.8333, 0.5, 0.1233], ["C", 0.0, 0.8333, 0.1233], ["C", 0.0, 0.3333, 0.1233], ["Si", 0.1667, 0.6667, 0.1643], ["Si", 0.3333, 0.0, 0.1643], ["Si", 0.1667, 0.1667, 0.1643], ["Si", 0.3333, 0.5, 0.1643], ["Si", 0.5, 0.8333, 0.1643], ["Si", 0.5, 0.3333, 0.1643], ["Si", 0.6667, 0.6667, 0.1643], ["Si", 0.8333, 0.0, 0.1643], ["Si", 0.6667, 0.1667, 0.1643], ["Si", 0.8333, 0.5, 0.1643], ["Si", 0.0, 0.8333, 0.1643], ["Si", 0.0, 0.3333, 0.1643], ["C", 1.0, 0.5, 0.1779], ["C", 0.1667, 0.8333, 0.1779], ["C", 0.0, 0.0, 0.1779], ["C", 0.1667, 0.3333, 0.1779], ["C", 0.3333, 0.6667, 0.1779], ["C", 0.3333, 0.1667, 0.1779], ["C", 0.5, 0.5, 0.1779], ["C", 0.6667, 0.8333, 0.1779], ["C", 0.5, 1.0, 0.1779], ["C", 0.6667, 0.3333, 0.1779], ["C", 0.8333, 0.6667, 0.1779], ["C", 0.8333, 0.1667, 0.1779], ["Si", 1.0, 0.5, 0.2191], ["Si", 0.1667, 0.8333, 0.2191], ["Si", 0.0, 0.0, 0.2191], ["Si", 0.1667, 0.3333, 0.2191], ["Si", 0.3333, 0.6667, 0.2191], ["Si", 0.3333, 0.1667, 0.2191], ["Si", 0.5, 0.5, 0.2191], ["Si", 0.6667, 0.8333, 0.2191], ["Si", 0.5, 1.0, 0.2191], ["Si", 0.6667, 0.3333, 0.2191], ["Si", 0.8333, 0.6667, 0.2191], ["Si", 0.8333, 0.1667, 0.2191], ["C", 0.1667, 0.6667, 0.2328], ["C", 0.3333, 0.0, 0.2328], ["C", 0.1667, 0.1667, 0.2328], ["C", 0.3333, 0.5, 0.2328], ["C", 0.5, 0.8333, 0.2328], ["C", 0.5, 0.3333, 0.2328], ["C", 0.6667, 0.6667, 0.2328], ["C", 0.8333, 0.0, 0.2328], ["C", 0.6667, 0.1667, 0.2328], ["C", 0.8333, 0.5, 0.2328], ["C", 0.0, 0.8333, 0.2328], ["C", 0.0, 0.3333, 0.2328], ["H", 0.1667, 0.6667, 0.2561], ["H", 0.3333, 0.0, 0.2561], ["H", 0.1667, 0.1667, 0.2561], ["H", 0.3333, 0.5, 0.2561], ["H", 0.5, 0.8333, 0.2561], ["H", 0.5, 0.3333, 0.2561], ["H", 0.6667, 0.6667, 0.2561], ["H", 0.8333, 0.0, 0.2561], ["H", 0.6667, 0.1667, 0.2561], ["H", 0.8333, 0.5, 0.2561], ["H", 0.0, 0.8333, 0.2561], ["H", 0.0, 0.3333, 0.2561], ["O", 0.3128, 0.6603, 0.6323], ["Ti", 0.5125, 0.4618, 0.8787], ["O", 0.492, 0.9875, 0.6324], ["Sc", 0.8954, 0.0817, 0.6642], ["O", 0.1662, 0.1103, 0.8457], ["Sc", 0.1674, 0.9874, 0.6577], ["O", 0.3178, 0.7929, 0.9098], ["O", 0.6623, 0.559, 0.6772], ["O", 0.0119, 0.6816, 0.9156], ["O", 0.3649, 0.4933, 0.8558], ["O", 0.0235, 0.4224, 0.7414], ["O", 0.3392, 0.4111, 0.6823], ["Ti", 0.8647, 0.3176, 0.7139], ["O", 0.3472, 0.9955, 0.8601], ["O", 0.1881, 0.841, 0.6318], ["O", 0.1638, 0.4915, 0.9145], ["Ti", 0.9915, 0.9439, 0.8371], ["Sc", 0.615, 0.7172, 0.6651], ["O", 0.6318, 0.4897, 0.9128], ["O", 0.7147, 0.2712, 0.7364], ["O", 0.3395, 0.6874, 0.9645], ["Ti", 0.3576, 0.7678, 0.7172], ["O", 0.2079, 0.3075, 0.7473], ["O", 0.1384, 0.9227, 0.7967], ["O", 0.2347, 0.4797, 0.7964], ["Ti", 0.3689, 0.4513, 0.8157], ["O", 0.8656, 0.3461, 0.9156], ["O", 0.4511, 0.0509, 0.8064], ["Sc", 0.6863, 0.8351, 0.8804], ["O", 0.5098, 0.6748, 0.9092], ["O", 0.3492, 0.1076, 0.7476], ["O", 0.198, 0.6621, 0.6865], ["O", 0.6762, 0.3559, 0.633], ["O", 0.536, 0.2372, 0.683], ["Sc", 0.1438, 0.4778, 0.6577], ["O", 0.679, 0.3494, 0.9641], ["O", 0.328, 0.1772, 0.9645], ["O", 0.1663, 0.3373, 0.964], ["Ti", 0.0389, 0.6722, 0.7113], ["O", 0.0161, 0.7818, 0.6835], ["Sc", 0.6399, 0.1691, 0.6553], ["Ti", 0.8354, 0.0135, 0.9368], ["O", 0.8426, 0.6886, 0.6299], ["O", 0.6619, 0.8395, 0.9641], ["O", 0.0268, 0.8034, 0.8511], ["O", 0.9939, 0.5035, 0.6335], ["Ti", 0.1019, 0.7292, 0.8209], ["O", 0.4723, 0.7964, 0.6823], ["Sc", 0.164, 0.6617, 0.9392], ["Ti", 0.0081, 0.3408, 0.9328], ["Sc", 0.4098, 0.8856, 0.8349], ["O", 0.0242, 0.2978, 0.6869], ["O", 0.0851, 0.0688, 0.6885], ["Ti", 0.1967, 0.4691, 0.7573], ["O", 0.787, 0.8902, 0.6867], ["O", 0.8206, 0.8401, 0.9191], ["O", 0.1504, 0.8208, 0.9647], ["Sc", 0.9368, 0.8851, 0.7105], ["O", 0.4711, 0.937, 0.7379], ["O", 0.5287, 0.3576, 0.8505], ["O", 0.9782, 0.9881, 0.9646], ["O", 0.1542, 0.3391, 0.6314], ["Sc", 0.4947, 0.8585, 0.9367], ["O", 0.9982, 0.4887, 0.9635], ["O", 0.685, 0.9803, 0.9137], ["O", 0.506, 0.5256, 0.6313], ["O", 0.2034, 0.7, 0.8541], ["Sc", 0.1818, 0.8418, 0.8844], ["O", 0.8503, 0.1623, 0.9637], ["Sc", 0.5191, 0.1377, 0.7205], ["O", 0.0086, 0.9863, 0.7507], ["O", 0.0068, 0.0102, 0.6331], ["Sc", 0.7284, 0.6204, 0.8242], ["Sc", 0.1286, 0.1411, 0.8876], ["O", 0.1349, 0.9812, 0.9063], ["Sc", 0.0051, 0.8447, 0.9374], ["O", 0.5106, 0.812, 0.8595], ["Sc", 0.8028, 0.4741, 0.933], ["Sc", 0.2069, 0.1378, 0.768], ["Sc", 0.3796, 0.156, 0.8325], ["Sc", 0.9517, 0.8059, 0.774], ["O", 0.9152, 0.7076, 0.7352], ["O", 0.8978, 0.9783, 0.8647], ["O", 0.1935, 0.7672, 0.7376], ["Ti", 0.3453, 0.8289, 0.658], ["O", 0.3282, 0.9504, 0.6819], ["O", 0.6698, 0.6464, 0.8632], ["O", 0.7467, 0.1523, 0.6888], ["O", 0.9258, 0.628, 0.8041], ["O", 0.3464, 0.6191, 0.7378], ["O", 0.8174, 0.1627, 0.6325], ["Sc", 0.8268, 0.5527, 0.6586], ["Sc", 0.3328, 0.6384, 0.8815], ["O", 0.3311, 0.1695, 0.6341], ["O", 0.501, 0.9972, 0.9644], ["Sc", 0.3338, 0.932, 0.7708], ["O", 0.9023, 0.487, 0.6949], ["O", 0.2661, 0.7672, 0.8006], ["Sc", 0.335, 0.3337, 0.9427], ["O", 0.6731, 0.8451, 0.6315], ["O", 0.9944, 0.1672, 0.9167], ["O", 0.8245, 0.6609, 0.9629], ["O", 0.8447, 0.8286, 0.8093], ["Sc", 0.1804, 0.2714, 0.7035], ["O", 0.3216, 0.2678, 0.8024], ["Sc", 0.6459, 0.6573, 0.9378], ["O", 0.5493, 0.5657, 0.8035], ["O", 0.33, 0.3138, 0.8994], ["O", 0.4933, 0.5044, 0.9653], ["Sc", 0.4808, 0.3748, 0.6619]]}, "structure_after_r2scan": {"lattice_angstrom": [[9.228, 5.328, 0.0], [-9.228, 5.328, 0.0], [0.0, 0.0, 45.967]], "sites_fractional": [["Si", 0.9976, 0.5003, 0.5964], ["Si", 0.1692, 0.8324, 0.5957], ["Si", 0.0025, 0.0023, 0.597], ["Si", 0.1663, 0.3343, 0.5961], ["Si", 0.3291, 0.6628, 0.5959], ["Si", 0.3338, 0.1683, 0.5974], ["Si", 0.5018, 0.5069, 0.5965], ["Si", 0.6697, 0.8365, 0.5965], ["Si", 0.4976, 0.9961, 0.5958], ["Si", 0.6687, 0.3399, 0.5964], ["Si", 0.8346, 0.6727, 0.5952], ["Si", 0.834, 0.1673, 0.5962], ["C", 0.1648, 0.6653, 0.5822], ["C", 0.3344, 0.0017, 0.5828], ["C", 0.1683, 0.1681, 0.583], ["C", 0.3332, 0.5003, 0.5823], ["C", 0.4989, 0.8313, 0.583], ["C", 0.5002, 0.3363, 0.5837], ["C", 0.6677, 0.6704, 0.5819], ["C", 0.8358, 0.0023, 0.5827], ["C", 0.6653, 0.1679, 0.5838], ["C", 0.8337, 0.5032, 0.5825], ["C", 0.004, 0.8369, 0.5827], ["C", 0.9986, 0.3343, 0.5826], ["Si", 0.166, 0.6661, 0.5413], ["Si", 0.3334, 0.0004, 0.5415], ["Si", 0.1669, 0.1667, 0.5418], ["Si", 0.3334, 0.5001, 0.5415], ["Si", 0.4996, 0.8324, 0.5416], ["Si", 0.4997, 0.3338, 0.5419], ["Si", 0.6666, 0.6673, 0.5413], ["Si", 0.8342, 0.0003, 0.5416], ["Si", 0.6662, 0.1669, 0.5418], ["Si", 0.8334, 0.5004, 0.5414], ["Si", 0.001, 0.8343, 0.5415], ["Si", 0.9996, 0.3334, 0.5416], ["C", 0.1667, 0.5, 0.5278], ["C", 0.3333, 0.8333, 0.5278], ["C", 0.1667, 1.0, 0.5278], ["C", 0.3333, 0.3333, 0.5278], ["C", 0.5, 0.6667, 0.5278], ["C", 0.5, 0.1667, 0.5278], ["C", 0.6667, 0.5, 0.5278], ["C", 0.8333, 0.8333, 0.5278], ["C", 0.6667, 1.0, 0.5278], ["C", 0.8333, 0.3333, 0.5278], ["C", 0.0, 0.6667, 0.5278], ["C", 0.0, 0.1667, 0.5278], ["Si", 0.1667, 0.5, 0.4866], ["Si", 0.3333, 0.8333, 0.4866], ["Si", 0.1667, 1.0, 0.4866], ["Si", 0.3333, 0.3333, 0.4866], ["Si", 0.5, 0.6667, 0.4866], ["Si", 0.5, 0.1667, 0.4866], ["Si", 0.6667, 0.5, 0.4866], ["Si", 0.8333, 0.8333, 0.4866], ["Si", 0.6667, 1.0, 0.4866], ["Si", 0.8333, 0.3333, 0.4866], ["Si", 0.0, 0.6667, 0.4866], ["Si", 0.0, 0.1667, 0.4866], ["C", 0.1667, 0.6667, 0.4729], ["C", 0.3333, 0.0, 0.4729], ["C", 0.1667, 0.1667, 0.4729], ["C", 0.3333, 0.5, 0.4729], ["C", 0.5, 0.8333, 0.4729], ["C", 0.5, 0.3333, 0.4729], ["C", 0.6667, 0.6667, 0.4729], ["C", 0.8333, 0.0, 0.4729], ["C", 0.6667, 0.1667, 0.4729], ["C", 0.8333, 0.5, 0.4729], ["C", 0.0, 0.8333, 0.4729], ["C", 0.0, 0.3333, 0.4729], ["Si", 0.1667, 0.6667, 0.4318], ["Si", 0.3333, 0.0, 0.4318], ["Si", 0.1667, 0.1667, 0.4318], ["Si", 0.3333, 0.5, 0.4318], ["Si", 0.5, 0.8333, 0.4318], ["Si", 0.5, 0.3333, 0.4318], ["Si", 0.6667, 0.6667, 0.4318], ["Si", 0.8333, 0.0, 0.4318], ["Si", 0.6667, 0.1667, 0.4318], ["Si", 0.8333, 0.5, 0.4318], ["Si", 0.0, 0.8333, 0.4318], ["Si", 0.0, 0.3333, 0.4318], ["C", 1.0, 0.5, 0.4183], ["C", 0.1667, 0.8333, 0.4183], ["C", 0.0, 0.0, 0.4183], ["C", 0.1667, 0.3333, 0.4183], ["C", 0.3333, 0.6667, 0.4183], ["C", 0.3333, 0.1667, 0.4183], ["C", 0.5, 0.5, 0.4183], ["C", 0.6667, 0.8333, 0.4183], ["C", 0.5, 1.0, 0.4183], ["C", 0.6667, 0.3333, 0.4183], ["C", 0.8333, 0.6667, 0.4183], ["C", 0.8333, 0.1667, 0.4183], ["Si", 1.0, 0.5, 0.3771], ["Si", 0.1667, 0.8333, 0.3771], ["Si", 0.0, 0.0, 0.3771], ["Si", 0.1667, 0.3333, 0.3771], ["Si", 0.3333, 0.6667, 0.3771], ["Si", 0.3333, 0.1667, 0.3771], ["Si", 0.5, 0.5, 0.3771], ["Si", 0.6667, 0.8333, 0.3771], ["Si", 0.5, 1.0, 0.3771], ["Si", 0.6667, 0.3333, 0.3771], ["Si", 0.8333, 0.6667, 0.3771], ["Si", 0.8333, 0.1667, 0.3771], ["C", 0.1667, 0.6667, 0.3633], ["C", 0.3333, 0.0, 0.3633], ["C", 0.1667, 0.1667, 0.3633], ["C", 0.3333, 0.5, 0.3633], ["C", 0.5, 0.8333, 0.3633], ["C", 0.5, 0.3333, 0.3633], ["C", 0.6667, 0.6667, 0.3633], ["C", 0.8333, 0.0, 0.3633], ["C", 0.6667, 0.1667, 0.3633], ["C", 0.8333, 0.5, 0.3633], ["C", 0.0, 0.8333, 0.3633], ["C", 0.0, 0.3333, 0.3633], ["H", 0.1667, 0.6667, 0.3401], ["H", 0.3333, 0.0, 0.3401], ["H", 0.1667, 0.1667, 0.3401], ["H", 0.3333, 0.5, 0.3401], ["H", 0.5, 0.8333, 0.3401], ["H", 0.5, 0.3333, 0.3401], ["H", 0.6667, 0.6667, 0.3401], ["H", 0.8333, 0.0, 0.3401], ["H", 0.6667, 0.1667, 0.3401], ["H", 0.8333, 0.5, 0.3401], ["H", 0.0, 0.8333, 0.3401], ["H", 0.0, 0.3333, 0.3401], ["Si", 0.9983, 0.4943, 0.0001], ["Si", 0.1657, 0.8302, 0.0001], ["Si", 0.997, 0.9965, 0.0002], ["Si", 0.1649, 0.3307, 0.0002], ["Si", 0.3356, 0.6675, 0.0003], ["Si", 0.3317, 0.1647, 0.9996], ["Si", 0.4979, 0.4969, 0.0013], ["Si", 0.6651, 0.8325, 0.0006], ["Si", 0.5, 0.9991, 0.9991], ["Si", 0.6669, 0.3318, 0.9991], ["Si", 0.8325, 0.6622, 0.9996], ["Si", 0.834, 0.1633, 0.9995], ["C", 0.1657, 0.6631, 0.0133], ["C", 0.3325, 0.9982, 0.0129], ["C", 0.1642, 0.1638, 0.0135], ["C", 0.3318, 0.4985, 0.0137], ["C", 0.5003, 0.8329, 0.0141], ["C", 0.4998, 0.331, 0.0136], ["C", 0.6667, 0.6652, 0.0131], ["C", 0.8318, 0.9975, 0.0138], ["C", 0.6676, 0.1654, 0.0127], ["C", 0.8341, 0.4983, 0.0134], ["C", 0.9985, 0.8303, 0.0133], ["C", 0.9987, 0.33, 0.0136], ["Si", 0.1663, 0.6658, 0.0546], ["Si", 0.3332, 0.9998, 0.0543], ["Si", 0.1661, 0.166, 0.0546], ["Si", 0.3328, 0.4996, 0.0548], ["Si", 0.5001, 0.8334, 0.0548], ["Si", 0.5, 0.3326, 0.0546], ["Si", 0.6669, 0.6665, 0.0547], ["Si", 0.8328, 0.9997, 0.0548], ["Si", 0.6669, 0.1664, 0.0542], ["Si", 0.8336, 0.4998, 0.0546], ["Si", 0.9997, 0.8327, 0.0546], ["Si", 0.9995, 0.3326, 0.0547], ["C", 0.1667, 0.5, 0.0684], ["C", 0.3333, 0.8333, 0.0684], ["C", 0.1667, 1.0, 0.0684], ["C", 0.3333, 0.3333, 0.0684], ["C", 0.5, 0.6667, 0.0684], ["C", 0.5, 0.1667, 0.0684], ["C", 0.6667, 0.5, 0.0684], ["C", 0.8333, 0.8333, 0.0684], ["C", 0.6667, 1.0, 0.0684], ["C", 0.8333, 0.3333, 0.0684], ["C", 0.0, 0.6667, 0.0684], ["C", 0.0, 0.1667, 0.0684], ["Si", 0.1667, 0.5, 0.1095], ["Si", 0.3333, 0.8333, 0.1095], ["Si", 0.1667, 1.0, 0.1095], ["Si", 0.3333, 0.3333, 0.1095], ["Si", 0.5, 0.6667, 0.1095], ["Si", 0.5, 0.1667, 0.1095], ["Si", 0.6667, 0.5, 0.1095], ["Si", 0.8333, 0.8333, 0.1095], ["Si", 0.6667, 1.0, 0.1095], ["Si", 0.8333, 0.3333, 0.1095], ["Si", 0.0, 0.6667, 0.1095], ["Si", 0.0, 0.1667, 0.1095], ["C", 0.1667, 0.6667, 0.1233], ["C", 0.3333, 0.0, 0.1233], ["C", 0.1667, 0.1667, 0.1233], ["C", 0.3333, 0.5, 0.1233], ["C", 0.5, 0.8333, 0.1233], ["C", 0.5, 0.3333, 0.1233], ["C", 0.6667, 0.6667, 0.1233], ["C", 0.8333, 0.0, 0.1233], ["C", 0.6667, 0.1667, 0.1233], ["C", 0.8333, 0.5, 0.1233], ["C", 0.0, 0.8333, 0.1233], ["C", 0.0, 0.3333, 0.1233], ["Si", 0.1667, 0.6667, 0.1643], ["Si", 0.3333, 0.0, 0.1643], ["Si", 0.1667, 0.1667, 0.1643], ["Si", 0.3333, 0.5, 0.1643], ["Si", 0.5, 0.8333, 0.1643], ["Si", 0.5, 0.3333, 0.1643], ["Si", 0.6667, 0.6667, 0.1643], ["Si", 0.8333, 0.0, 0.1643], ["Si", 0.6667, 0.1667, 0.1643], ["Si", 0.8333, 0.5, 0.1643], ["Si", 0.0, 0.8333, 0.1643], ["Si", 0.0, 0.3333, 0.1643], ["C", 1.0, 0.5, 0.1779], ["C", 0.1667, 0.8333, 0.1779], ["C", 0.0, 0.0, 0.1779], ["C", 0.1667, 0.3333, 0.1779], ["C", 0.3333, 0.6667, 0.1779], ["C", 0.3333, 0.1667, 0.1779], ["C", 0.5, 0.5, 0.1779], ["C", 0.6667, 0.8333, 0.1779], ["C", 0.5, 1.0, 0.1779], ["C", 0.6667, 0.3333, 0.1779], ["C", 0.8333, 0.6667, 0.1779], ["C", 0.8333, 0.1667, 0.1779], ["Si", 1.0, 0.5, 0.2191], ["Si", 0.1667, 0.8333, 0.2191], ["Si", 0.0, 0.0, 0.2191], ["Si", 0.1667, 0.3333, 0.2191], ["Si", 0.3333, 0.6667, 0.2191], ["Si", 0.3333, 0.1667, 0.2191], ["Si", 0.5, 0.5, 0.2191], ["Si", 0.6667, 0.8333, 0.2191], ["Si", 0.5, 1.0, 0.2191], ["Si", 0.6667, 0.3333, 0.2191], ["Si", 0.8333, 0.6667, 0.2191], ["Si", 0.8333, 0.1667, 0.2191], ["C", 0.1667, 0.6667, 0.2328], ["C", 0.3333, 0.0, 0.2328], ["C", 0.1667, 0.1667, 0.2328], ["C", 0.3333, 0.5, 0.2328], ["C", 0.5, 0.8333, 0.2328], ["C", 0.5, 0.3333, 0.2328], ["C", 0.6667, 0.6667, 0.2328], ["C", 0.8333, 0.0, 0.2328], ["C", 0.6667, 0.1667, 0.2328], ["C", 0.8333, 0.5, 0.2328], ["C", 0.0, 0.8333, 0.2328], ["C", 0.0, 0.3333, 0.2328], ["H", 0.1667, 0.6667, 0.2561], ["H", 0.3333, 0.0, 0.2561], ["H", 0.1667, 0.1667, 0.2561], ["H", 0.3333, 0.5, 0.2561], ["H", 0.5, 0.8333, 0.2561], ["H", 0.5, 0.3333, 0.2561], ["H", 0.6667, 0.6667, 0.2561], ["H", 0.8333, 0.0, 0.2561], ["H", 0.6667, 0.1667, 0.2561], ["H", 0.8333, 0.5, 0.2561], ["H", 0.0, 0.8333, 0.2561], ["H", 0.0, 0.3333, 0.2561], ["O", 0.3097, 0.6542, 0.6318], ["Ti", 0.5165, 0.4465, 0.8793], ["O", 0.4934, 0.9831, 0.6324], ["Sc", 0.89, 0.0624, 0.663], ["O", 0.17, 0.0922, 0.8457], ["Sc", 0.1769, 0.9858, 0.6572], ["O", 0.3196, 0.7795, 0.9097], ["O", 0.6694, 0.5482, 0.6774], ["O", 0.0145, 0.6718, 0.9159], ["O", 0.3719, 0.4787, 0.8555], ["O", 0.028, 0.3906, 0.7408], ["O", 0.3477, 0.3852, 0.6836], ["Ti", 0.8665, 0.2956, 0.7135], ["O", 0.3472, 0.9745, 0.8597], ["O", 0.1888, 0.8359, 0.6317], ["O", 0.1677, 0.4809, 0.9147], ["Ti", 0.9943, 0.9272, 0.8376], ["Sc", 0.6221, 0.7038, 0.6634], ["O", 0.636, 0.4813, 0.913], ["O", 0.7159, 0.247, 0.7358], ["O", 0.3422, 0.6814, 0.9646], ["Ti", 0.3582, 0.7428, 0.7164], ["O", 0.2171, 0.2854, 0.7468], ["O", 0.1431, 0.8979, 0.7965], ["O", 0.2457, 0.4588, 0.7961], ["Ti", 0.3783, 0.4302, 0.816], ["O", 0.8692, 0.3385, 0.9153], ["O", 0.4551, 0.0291, 0.8063], ["Sc", 0.6892, 0.8213, 0.8811], ["O", 0.5123, 0.6622, 0.9094], ["O", 0.3546, 0.0826, 0.7475], ["O", 0.1995, 0.6481, 0.686], ["O", 0.6765, 0.3503, 0.633], ["O", 0.5411, 0.2224, 0.6827], ["Sc", 0.1317, 0.4663, 0.6569], ["O", 0.6786, 0.3434, 0.9642], ["O", 0.3272, 0.175, 0.9644], ["O", 0.1662, 0.3333, 0.9642], ["Ti", 0.0402, 0.6522, 0.7113], ["O", 0.014, 0.7592, 0.6833], ["Sc", 0.6484, 0.164, 0.6544], ["Ti", 0.8366, 0.0046, 0.9371], ["O", 0.837, 0.6829, 0.6302], ["O", 0.6642, 0.8342, 0.9639], ["O", 0.0256, 0.7833, 0.8511], ["O", 0.9912, 0.4994, 0.6327], ["Ti", 0.1067, 0.7137, 0.8205], ["O", 0.4729, 0.7808, 0.6813], ["Sc", 0.1667, 0.6526, 0.9399], ["Ti", 0.0093, 0.33, 0.933], ["Sc", 0.4113, 0.8637, 0.835], ["O", 0.0225, 0.2794, 0.6851], ["O", 0.0889, 0.051, 0.6893], ["Ti", 0.2028, 0.4431, 0.7573], ["O", 0.7918, 0.8734, 0.6865], ["O", 0.8227, 0.8301, 0.9191], ["O", 0.1527, 0.8143, 0.9645], ["Sc", 0.9399, 0.8665, 0.7104], ["O", 0.4738, 0.9112, 0.7372], ["O", 0.533, 0.3392, 0.8514], ["O", 0.9795, 0.9811, 0.9645], ["O", 0.1597, 0.3395, 0.6311], ["Sc", 0.4977, 0.8531, 0.9372], ["O", 0.998, 0.482, 0.9635], ["O", 0.6868, 0.9695, 0.9132], ["O", 0.5084, 0.5214, 0.6318], ["O", 0.2071, 0.6846, 0.8541], ["Sc", 0.1813, 0.8245, 0.8847], ["O", 0.8526, 0.1568, 0.9635], ["Sc", 0.5203, 0.1126, 0.719], ["O", 0.0158, 0.9656, 0.7511], ["O", 0.0108, 0.0058, 0.633], ["Sc", 0.7371, 0.6034, 0.8253], ["Sc", 0.1321, 0.1287, 0.8875], ["O", 0.1376, 0.9684, 0.9058], ["Sc", 0.0078, 0.837, 0.9378], ["O", 0.5139, 0.7948, 0.8597], ["Sc", 0.8069, 0.4659, 0.9338], ["Sc", 0.2147, 0.1163, 0.7678], ["Sc", 0.3877, 0.1375, 0.8328], ["Sc", 0.9539, 0.785, 0.7742], ["O", 0.9178, 0.6873, 0.7352], ["O", 0.9005, 0.9642, 0.8647], ["O", 0.1969, 0.745, 0.7372], ["Ti", 0.3484, 0.8202, 0.6575], ["O", 0.3288, 0.9395, 0.6823], ["O", 0.6735, 0.632, 0.8633], ["O", 0.7461, 0.132, 0.6881], ["O", 0.931, 0.6084, 0.8039], ["O", 0.3456, 0.5905, 0.7362], ["O", 0.8242, 0.1613, 0.6321], ["Sc", 0.8386, 0.5528, 0.6586], ["Sc", 0.3353, 0.6223, 0.8823], ["O", 0.3341, 0.1635, 0.6336], ["O", 0.5021, 0.9923, 0.9641], ["Sc", 0.3414, 0.9088, 0.7705], ["O", 0.9065, 0.4671, 0.6944], ["O", 0.2692, 0.7439, 0.8003], ["Sc", 0.3339, 0.3308, 0.9428], ["O", 0.6793, 0.847, 0.6319], ["O", 0.9973, 0.1571, 0.9165], ["O", 0.8274, 0.6555, 0.963], ["O", 0.8501, 0.8119, 0.8094], ["Sc", 0.1793, 0.2553, 0.703], ["O", 0.3297, 0.2457, 0.8026], ["Sc", 0.6492, 0.6486, 0.9385], ["O", 0.5589, 0.5425, 0.8038], ["O", 0.3322, 0.3027, 0.8995], ["O", 0.4929, 0.4989, 0.9653], ["Sc", 0.4909, 0.3631, 0.6615]]}, "definitions": "The barrier for holes is the channel's valence edge less the insulator's, and that for electrons is the insulator's conduction edge less the channel's. By our own rule, the glass's valence edge passes over one filled level for every 20 anions, which in oxides usually puts it 0.2 to 0.7 eV under the highest, and with nitrogen can put it further. Its conduction edge passes over up to as many empty levels that are spread over fewer than ten atoms.", "run_times": ["r²SCAN and HSE06 on the channel's crystal (8 atoms): 8 s on 16 vCPUs (Intel Xeon).", "melt, quench and vibrations of the glass with PET-MAD, 6 runs (106 atoms): 1,505 to 1,633 s each on 4 vCPUs (AMD EPYC).", "r²SCAN relaxation of the glass in the DFT code, 6 runs (106 atoms): 183 to 1,069 s each on 16 vCPUs (Intel Xeon).", "levels of the glass in the DFT code, once with HSE06 and twice with dielectric-dependent PBE0, 6 runs (106 atoms): 394 to 716 s each on 16 vCPUs (Intel Xeon).", "melt and quench of the insulator on the channel with PET-MAD, 10 runs (278 atoms): 674 to 1,589 s each on 16 vCPUs (AMD EPYC, Intel Xeon).", "r²SCAN relaxation of the stack in the DFT code, 10 runs (374 atoms): 216 to 504 s each on 16 vCPUs (Intel Xeon)."]}